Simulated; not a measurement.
{"formula": "GaAl3P4", "space_group": "P-43m", "property": "a dopant's or impurity's charge states, levels and formation energy", "of": {"defect": "Pt on Al's site"}, "series": ["Guests on Al's site in GaAl3P4 (P-43m)", "Pt on Al's site in different crystals"], "results": {"r²SCAN": {"method": {"name": "r²SCAN supercell at one k-point, searched from several starting structures in PBEsol, corrected for its size, and set against HSE06's band edges, with the energies of the states that are stable or nearly so from a larger supercell of 96 atoms", "program": "VASP 6.6.1 for the supercells and the alignment of the band edges, and our DFT code for the host's permittivities, gap in HSE06 and competing phases, with our own scripts for the search, the relaxations and the size correction", "known_error": "As it's run here, against 33 measured levels of 4d and 5d metals on a site (21 in Si or Ge), this method was 0.18 eV off on average, or 14% of the gap (35% at worst), and mostly too high, where guessing mid-gap is 26% off. Any that it didn't find in the gap (5) count as at its edge. That passed our mark. The tests of the method as it's run here weren't blind: the calculation, and our rules for which values count, were refined after results on those cases had been seen, though nothing was fitted to them. Formation energies were checked only for 8 interstitial 3d metals in Si, and were 0.43 eV (16%) from measured ones on average, and mostly too low.", "formation_energies": "They are VASP's, all shifted by under 0.01 eV, which is our DFT code's difference from it on single points at a charge of 0, each with its own elements. That is because VASP's PAW files here are lighter."}, "values": {"host_band_gap_in_HSE06_eV": 2.31, "stable_charges": [2, 1, 0, -1, -2], "transition_levels": [{"charges": "+2/+1", "above_valence_band_eV": 0.19, "below_conduction_band_eV": 2.12}, {"charges": "+1/0", "above_valence_band_eV": 0.74, "below_conduction_band_eV": 1.56}, {"charges": "0/-1", "above_valence_band_eV": 1.28, "below_conduction_band_eV": 1.03}, {"charges": "-1/-2", "above_valence_band_eV": 2.04, "below_conduction_band_eV": 0.26}], "formation_energy_with_fermi_level_at_valence_band_top_eV": {"+3": 2.38, "+2": 1.91, "+1": 2.1, "0": 2.84, "-1": 4.11, "-2": 6.16, "-3": 8.7}, "formation_energy_with_fermi_level_in_mid_gap_eV": 2.84, "growth_for_these_energies": {"favours_the_defect": "most", "chemical_potentials_from_elements_at_0_K_eV": {"Pt": -1.29, "Al": -0.95}, "in_equilibrium_with": ["solid AlP from the Materials Project", "solid PtP₂ from the Materials Project", "solid Pt₂Al₃ from the Materials Project"]}, "unpaired_electrons": {"+2": 1, "+1": null, "0": null, "-1": null, "-2": 1}, "capture_of_a_carrier": {"charge_before": -1, "captures": "hole", "zero_phonon_line_eV": 1.28, "relaxation_energy_eV": 0.2, "mean_phonon_energy_meV": 33, "huang_rhys_factor": 6.0, "classical_barrier_to_nonradiative_capture_eV": 1.47, "emission_peak_if_radiative_eV": 1.08, "emission_width_at_300_K_eV": 0.25}}, "bader_charges": {"method": "Bader's partition of r²SCAN's density in our DFT code, on VASP's structures and spins, in units of e. They are usually much smaller than formal charges.", "by_the_cell's_charge": {"+2": {"guest": -0.23, "atom_that_it_replaces": 2.21, "nearest_neighbours": [{"element": "P", "count": 4, "mean_charge": -1.05, "in_the_perfect_crystal": -1.89}]}, "+1": {"guest": -0.25, "atom_that_it_replaces": 2.21, "nearest_neighbours": [{"element": "P", "count": 4, "mean_charge": -1.15, "in_the_perfect_crystal": -1.89}]}, "0": {"guest": -0.26, "atom_that_it_replaces": 2.21, "nearest_neighbours": [{"element": "P", "count": 4, "mean_charge": -1.26, "in_the_perfect_crystal": -1.89}]}, "−1": {"guest": -0.3, "atom_that_it_replaces": 2.21, "nearest_neighbours": [{"element": "P", "count": 4, "mean_charge": -1.37, "in_the_perfect_crystal": -1.89}]}, "−2": {"guest": -0.41, "atom_that_it_replaces": 2.21, "nearest_neighbours": [{"element": "P", "count": 4, "mean_charge": -1.45, "in_the_perfect_crystal": -1.89}]}}}, "second_code": {"method": "Our DFT code repeated the stable states in r²SCAN as single points on VASP's structures and spins, with its own PAW files and its own energies of the elements. It then searched each for a lower electronic state, with the spin free and the atoms held. The structures, the band edges, any change in a larger supercell and any hydrogen-like estimate are taken from the first calculation, so those aren't checked.", "levels_above_valence_band": {"(+2/+1)": {"VASP_eV": 0.19, "dft_eV": 0.2, "difference_as_percent_of_the_gap": 0.4}, "(+1/0)": {"VASP_eV": 0.74, "dft_eV": 0.74, "difference_as_percent_of_the_gap": 0.1}, "(0/−1)": {"VASP_eV": 1.28, "dft_eV": 1.27, "difference_as_percent_of_the_gap": -0.1}, "(−1/−2)": {"VASP_eV": 2.04, "dft_eV": 2.04, "difference_as_percent_of_the_gap": -0.3}}, "formation_energy_from_the_elements_in_mid_gap": {"VASP_eV": 2.5, "dft_eV": 2.5, "difference_as_percent": 0.0}, "search_by_charge": {"+2": "It found no state more than 0.05 eV lower.", "+1": "It found no state more than 0.05 eV lower.", "0": "It found no state more than 0.05 eV lower.", "−1": "It found no state more than 0.05 eV lower.", "−2": "It found no state more than 0.05 eV lower."}}, "g0w0": {"method": "Our DFT code ran G₀W₀ from r²SCAN, without spin–orbit coupling, on the host's own cell, with a k-mesh of 3×3×3, and on the defect's closed shells, with the supercell's 48 sites and one k-point. A closed shell's quasiparticle gives the level with the atoms held, and our own code corrects that for the cell's size, taking its charge as a point. VASP's energy of the relaxation that follows is added where an electron leaves, and subtracted where one arrives. A level that takes several electrons at once is the mean of its steps. These levels weren't converged in the cell's size or checked against measurements, and a d or f level can depend strongly on the functional from which G₀W₀ starts.", "host's_gap_eV": 2.62, "levels": {"(+2/+1)": {"r²SCAN's_level_as_percent_of_HSE06's_gap": 8, "doubt": "Our DFT code warned of this quasiparticle, or it mixes several of r²SCAN's orbitals.", "G₀W₀'s_level_above_its_valence_band_eV": 0.29, "as_percent_of_its_gap": 11, "steps": [{"from_charge": 1, "to_charge": 2, "G₀W₀'s_level_with_the_atoms_held_eV": -0.03, "r²SCAN's_relaxation_energy_eV": 0.15, "change_in_a_larger_supercell_eV": 0.17}]}, "(+1/0)": {"r²SCAN's_level_as_percent_of_HSE06's_gap": 32, "G₀W₀'s_level_above_its_valence_band_eV": 0.77, "as_percent_of_its_gap": 29, "steps": [{"from_charge": 1, "to_charge": 0, "G₀W₀'s_level_with_the_atoms_held_eV": 0.89, "r²SCAN's_relaxation_energy_eV": 0.21, "change_in_a_larger_supercell_eV": 0.09}]}}}}, "HSE06": {"method": {"name": "HSE06 supercell at one k-point, with the atoms relaxed from where r²SCAN left them after a search in PBEsol, and corrected for its size, with r²SCAN's changes of energy in a larger supercell of 96 atoms", "program": "Our DFT code, after the semilocal runs in VASP 6.6.1, with our own scripts for the search, the relaxations and the size correction", "known_error": "As it's run here, against 33 measured levels of 4d and 5d metals on a site (21 in Si or Ge), this method was 0.12 eV off on average, or 10% of the gap (32% at worst), and mostly too high, where guessing mid-gap is 26% off. Any that it didn't find in the gap (6) count as at its edge. That passed our mark. The tests of the method as it's run here weren't blind: the calculation, and our rules for which values count, were refined after results on those cases had been seen, though nothing was fitted to them."}, "values": {"host_band_gap_eV": 2.31, "stable_charges": [2, 1, 0, -1, -2], "transition_levels": [{"charges": "+2/+1", "above_valence_band_eV": 0.01, "below_conduction_band_eV": 2.3}, {"charges": "+1/0", "above_valence_band_eV": 0.64, "below_conduction_band_eV": 1.67}, {"charges": "0/-1", "above_valence_band_eV": 1.22, "below_conduction_band_eV": 1.09}, {"charges": "-1/-2", "above_valence_band_eV": 1.98, "below_conduction_band_eV": 0.33}], "capture_of_a_carrier": {"charge_before": -1, "captures": "hole", "zero_phonon_line_eV": 1.22, "relaxation_energy_eV": 0.22, "mean_phonon_energy_meV": 31, "huang_rhys_factor": 7.0, "classical_barrier_to_nonradiative_capture_eV": 1.13, "emission_peak_if_radiative_eV": 1.0, "emission_width_at_300_K_eV": 0.27}}}, "DD-RSH-CAM": {"method": {"name": "DD-RSH-CAM supercell at one k-point, with the atoms relaxed from where r²SCAN left them after a search in PBEsol, and corrected for its size, with r²SCAN's changes of energy in a larger supercell of 96 atoms", "program": "Our DFT code, after the semilocal runs in VASP 6.6.1, with our own scripts for the search, the relaxations and the size correction", "known_error": "As it's run here, against 31 measured levels of 4d and 5d metals on a site (21 in Si or Ge), this method was 0.17 eV off on average, or 13% of the gap (32% at worst), and mostly too high, where guessing mid-gap is 25% off. Any that it didn't find in the gap (6) count as at its edge. That passed our mark. It gave no value for 2 more. The tests of the method as it's run here weren't blind: the calculation, and our rules for which values count, were refined after results on those cases had been seen, though nothing was fitted to them."}, "values": {"host_band_gap_eV": 2.46, "stable_charges": [2, 1, 0, -1, -2], "transition_levels": [{"charges": "+2/+1", "above_valence_band_eV": 0.1, "below_conduction_band_eV": 2.36}, {"charges": "+1/0", "above_valence_band_eV": 0.72, "below_conduction_band_eV": 1.74}, {"charges": "0/-1", "above_valence_band_eV": 1.3, "below_conduction_band_eV": 1.16}, {"charges": "-1/-2", "above_valence_band_eV": 2.09, "below_conduction_band_eV": 0.37}], "capture_of_a_carrier": {"charge_before": -1, "captures": "hole", "zero_phonon_line_eV": 1.3, "relaxation_energy_eV": 0.23, "mean_phonon_energy_meV": 31, "huang_rhys_factor": 7.3, "classical_barrier_to_nonradiative_capture_eV": 1.25, "emission_peak_if_radiative_eV": 1.07, "emission_width_at_300_K_eV": 0.27}}}}, "agreement": "The functionals r²SCAN, HSE06 and DD-RSH-CAM agree that this defect can turn positive (a donor level) or negative (an acceptor level), and that it is stable at a charge of +2, +1, 0, −1 and −2. A level counts here however deep it is, and needn't dope the crystal. Of the levels that can be compared, (+2/+1) differs most: r²SCAN, HSE06 and DD-RSH-CAM put it 8%, 0% and 4% of the way up their gaps, and differ by 8% of the gap. These results aren't independent: the hybrids start from r²SCAN's structures and spins, or from each other's, and try no other charge, and r²SCAN takes HSE06's band edges.", "formation_energy_from_the_elements_in_mid_gap": {"about": "The guest comes from its element at 0 K, and any atom that it replaces returns to its own, so no compound limits their chemical potentials. The Fermi level is in the middle of HSE06's gap, and each method has its own lowest charge there. The elements have r²SCAN's structures and magnetic orders in each method, but for weak moments and moves worth under 0.05 eV, and any change that r²SCAN found in a larger supercell is added in each. Unless it's noted otherwise, the r²SCAN and rev-vdW-DF2 values are VASP's, shifted by our DFT code's difference from it on single points in r²SCAN. The HSE06 value comes from the same code and supercells as its levels, with no dispersion forces. The rev-vdW-DF2 value comes from single points in VASP on r²SCAN's structures and spins, at each charge within 0.5 eV of the lowest in r²SCAN. HSE06's and rev-vdW-DF2's formation energies haven't been checked against measurements. HSE06's value rests on elemental Pt, and a hybrid is poorly suited to a metal with partly filled d bands.", "r²SCAN": {"program": "VASP, shifted towards our DFT code", "charge": 0, "energy_eV": 2.5}, "HSE06": {"program": "our DFT code", "charge": 0, "energy_eV": 2.43, "by_charge_with_fermi_level_at_valence_band_top_eV": {"+2": 1.78, "+1": 1.79, "0": 2.43, "−1": 3.65, "−2": 5.63}}, "rev-vdW-DF2": {"program": "VASP, shifted towards our DFT code", "charge": 0, "energy_eV": 2.44}, "agreement": {"on_the_sign": "they agree", "spread_eV": 0.07, "spread_as_percent_of_the_mean_size": 3}}, "explaining_quantities": {"about": "These are for the first supercell, and the charges that came out stable, except those whose energy is only an estimate. Each functional relaxes from the last one's structure, and stops once it's predicted to gain under 8 meV more (16 in r²SCAN, after its first step), so distances may be a few hundredths of an Å off its own minimum, or still the last one's. One k-point can split bonds that should be equal, by as much as 6% for a soft centre in a narrow gap, and so a splitting of that size doesn't show a real distortion. A guest's move off its site may be false too. Orbitals are Kohn–Sham ones at the supercell's one k-point, which misses the band edges, and count from that functional's own valence-band top with no correction for the cell's charge, so they aren't transition levels. The nearest atoms needn't all be bonded.", "host_band_edges_on_r²SCAN's_structure_with_the_mean_potentials_aligned": {"r²SCAN": {"valence_band_top_eV": 0.0, "conduction_band_bottom_eV": 1.94}, "HSE06": {"valence_band_top_eV": -0.29, "conduction_band_bottom_eV": 2.02}}, "host_static_permittivity_in_r²SCAN_principal_values": [10.0, 10.0, 10.0], "r²SCAN": {"moments_and_shares": "within VASP's atomic spheres", "nearest_atoms_of_the_replaced_atom_Å": {"P": [2.37, 2.37, 2.37, 2.37]}, "by_charge": {"+2": {"nearest_atoms_Å": {"P": [2.32, 2.33, 2.33, 2.33]}, "guest_off_its_site_Å": 0.03, "largest_move_of_a_host_atom_Å": 0.09, "the_cell's_moment_μB": 1, "moment_on_the_guest_μB": 0.25, "highest_filled_orbital": {"eV": -0.13, "percent_on_the_guest": 35}, "lowest_empty_orbital": {"eV": 0.24, "percent_on_the_guest": 42}}, "+1": {"is_settled": false, "nearest_atoms_Å": {"P": [2.33, 2.33, 2.33, 2.34]}, "guest_off_its_site_Å": 0.08, "largest_move_of_a_host_atom_Å": 0.16, "the_cell's_moment_μB": 0, "highest_filled_orbital": {"eV": 0.11, "percent_on_the_guest": 41}, "lowest_empty_orbital": {"eV": 0.62, "percent_on_the_guest": 44}}, "0": {"is_settled": false, "nearest_atoms_Å": {"P": [2.33, 2.33, 2.36, 2.37]}, "guest_off_its_site_Å": 0.15, "largest_move_of_a_host_atom_Å": 0.18, "the_cell's_moment_μB": 1, "moment_on_the_guest_μB": 0.31, "highest_filled_orbital": {"eV": 0.45, "percent_on_the_guest": 43}, "lowest_empty_orbital": {"eV": 0.95, "percent_on_the_guest": 46}}, "-1": {"is_settled": false, "nearest_atoms_Å": {"P": [2.35, 2.35, 2.37, 2.37]}, "guest_off_its_site_Å": 0.12, "largest_move_of_a_host_atom_Å": 0.1, "the_cell's_moment_μB": 2, "moment_on_the_guest_μB": 0.65, "highest_filled_orbital": {"eV": 0.79, "percent_on_the_guest": 52}, "lowest_empty_orbital": {"eV": 1.38, "percent_on_the_guest": 55}}, "-2": {"nearest_atoms_Å": {"P": [2.35, 2.35, 2.35, 2.35]}, "guest_off_its_site_Å": 0.01, "largest_move_of_a_host_atom_Å": 0.09, "the_cell's_moment_μB": 1, "moment_on_the_guest_μB": 0.34, "highest_filled_orbital": {"eV": 1.24, "percent_on_the_guest": 56}, "lowest_empty_orbital": {"eV": 1.66, "percent_on_the_guest": 55}}}}, "HSE06": {"moments_and_shares": "Hirshfeld's and Voronoi's, in our DFT code", "nearest_atoms_of_the_replaced_atom_Å": {"P": [2.37, 2.37, 2.37, 2.37]}, "by_charge": {"+2": {"nearest_atoms_Å": {"P": [2.31, 2.31, 2.32, 2.32]}, "guest_off_its_site_Å": 0.05, "largest_move_of_a_host_atom_Å": 0.11, "the_cell's_moment_μB": 1, "moment_on_the_guest_μB": 0.28, "highest_filled_orbital": {"eV": -0.22, "percent_on_the_guest": 17}, "lowest_empty_orbital": {"eV": 0.57, "percent_on_the_guest": 24}}, "+1": {"nearest_atoms_Å": {"P": [2.32, 2.32, 2.33, 2.33]}, "guest_off_its_site_Å": 0.1, "largest_move_of_a_host_atom_Å": 0.19, "the_cell's_moment_μB": 0, "highest_filled_orbital": {"eV": -0.03, "percent_on_the_guest": 20}, "lowest_empty_orbital": {"eV": 1.07, "percent_on_the_guest": 27}}, "0": {"nearest_atoms_Å": {"P": [2.32, 2.32, 2.36, 2.36]}, "guest_off_its_site_Å": 0.18, "largest_move_of_a_host_atom_Å": 0.21, "the_cell's_moment_μB": 1, "moment_on_the_guest_μB": 0.36, "highest_filled_orbital": {"eV": 0.38, "percent_on_the_guest": 24}, "lowest_empty_orbital": {"eV": 1.4, "percent_on_the_guest": 31}}, "-1": {"nearest_atoms_Å": {"P": [2.34, 2.34, 2.36, 2.36]}, "guest_off_its_site_Å": 0.14, "largest_move_of_a_host_atom_Å": 0.11, "the_cell's_moment_μB": 2, "moment_on_the_guest_μB": 0.77, "highest_filled_orbital": {"eV": 0.75, "percent_on_the_guest": 27}, "lowest_empty_orbital": {"eV": 1.85, "percent_on_the_guest": 34}}, "-2": {"nearest_atoms_Å": {"P": [2.34, 2.34, 2.35, 2.35]}, "guest_off_its_site_Å": 0.01, "largest_move_of_a_host_atom_Å": 0.1, "the_cell's_moment_μB": 1, "moment_on_the_guest_μB": 0.41, "highest_filled_orbital": {"eV": 1.19, "percent_on_the_guest": 29}, "lowest_empty_orbital": {"eV": 2.19, "percent_on_the_guest": 34}}}}, "DD-RSH-CAM": {"moments_and_shares": "Hirshfeld's and Voronoi's, in our DFT code", "nearest_atoms_of_the_replaced_atom_Å": {"P": [2.37, 2.37, 2.37, 2.37]}, "by_charge": {"+2": {"nearest_atoms_Å": {"P": [2.31, 2.31, 2.32, 2.32]}, "guest_off_its_site_Å": 0.05, "largest_move_of_a_host_atom_Å": 0.11, "the_cell's_moment_μB": 1, "moment_on_the_guest_μB": 0.28, "highest_filled_orbital": {"eV": -0.25, "percent_on_the_guest": 16}, "lowest_empty_orbital": {"eV": 0.78, "percent_on_the_guest": 23}}, "+1": {"nearest_atoms_Å": {"P": [2.32, 2.33, 2.33, 2.33]}, "guest_off_its_site_Å": 0.1, "largest_move_of_a_host_atom_Å": 0.19, "the_cell's_moment_μB": 0, "highest_filled_orbital": {"eV": -0.05, "percent_on_the_guest": 18}, "lowest_empty_orbital": {"eV": 1.29, "percent_on_the_guest": 26}}, "0": {"nearest_atoms_Å": {"P": [2.32, 2.32, 2.36, 2.36]}, "guest_off_its_site_Å": 0.19, "largest_move_of_a_host_atom_Å": 0.22, "the_cell's_moment_μB": 1, "moment_on_the_guest_μB": 0.37, "highest_filled_orbital": {"eV": 0.36, "percent_on_the_guest": 22}, "lowest_empty_orbital": {"eV": 1.63, "percent_on_the_guest": 30}}, "-1": {"nearest_atoms_Å": {"P": [2.35, 2.35, 2.37, 2.37]}, "guest_off_its_site_Å": 0.15, "largest_move_of_a_host_atom_Å": 0.11, "the_cell's_moment_μB": 2, "moment_on_the_guest_μB": 0.8, "highest_filled_orbital": {"eV": 0.71, "percent_on_the_guest": 24}, "lowest_empty_orbital": {"eV": 2.1, "percent_on_the_guest": 33}}, "-2": {"nearest_atoms_Å": {"P": [2.35, 2.35, 2.35, 2.35]}, "guest_off_its_site_Å": 0.01, "largest_move_of_a_host_atom_Å": 0.1, "the_cell's_moment_μB": 1, "moment_on_the_guest_μB": 0.43, "highest_filled_orbital": {"eV": 1.16, "percent_on_the_guest": 27}, "lowest_empty_orbital": {"eV": 2.45, "percent_on_the_guest": 33}}}}}, "structure": {"host": {"relaxed_in": "r²SCAN", "relaxed_by": "our DFT code", "cell": {"a": 5.473}, "sites": [["Ga", "1a", 0, 0, 0], ["Al", "3c", 0, 0.5, 0.5], ["P", "4e", 0.2502, 0.2502, 0.2502]], "starting_structure": "an ordered model of a disordered alloy, made by putting other elements into a structure from the Materials Project or the Crystallography Open Database and relaxing it with the learned potential PET-OMat"}, "defect_in_r²SCAN": {"supercell_vectors_Å": [[-5.473, -5.473, 5.473], [-5.473, 5.473, 5.473], [-5.473, 0.0, -10.945]], "the_16_nearest_atoms_from_the_guest_by_charge_Å": {"+2": [["P", 1.37, 1.35, 1.3], ["P", -1.38, 1.36, -1.29], ["P", 1.42, -1.27, -1.34], ["P", -1.41, -1.26, 1.36], ["Ga", -0.06, -2.67, -2.71], ["Ga", 0.07, -2.67, 2.71], ["Al", -2.78, -2.69, -0.04], ["Ga", 0.03, 2.76, -2.72], ["Al", 2.79, -2.7, 0.04], ["Ga", -0.02, 2.76, 2.73], ["Al", -2.78, -0.02, -2.73], ["Al", 2.78, -0.02, 2.73], ["Al", 2.79, 0.09, -2.77], ["Al", -2.79, 0.09, 2.78], ["Al", 2.78, 2.79, -0.06], ["Al", -2.78, 2.79, 0.07]], "+1, not settled": [["P", 1.49, -1.2, -1.33], ["P", -1.48, -1.19, 1.35], ["P", 1.42, 1.36, 1.26], ["P", -1.43, 1.37, -1.24], ["Ga", -0.04, -2.58, -2.65], ["Ga", 0.04, -2.58, 2.67], ["Ga", -0.01, 2.76, -2.65], ["Ga", 0.01, 2.75, 2.67], ["Al", -2.81, -2.65, 0.01], ["Al", 2.82, -2.65, 0.02], ["Al", -2.8, 0.04, -2.7], ["Al", 2.79, 0.04, 2.72], ["Al", 2.83, 0.12, -2.76], ["Al", 2.79, 2.82, -0.05], ["Al", -2.82, 0.12, 2.79], ["Al", -2.8, 2.83, 0.07]], "0, not settled": [["P", 1.47, -1.09, -1.44], ["P", -1.47, -1.08, 1.45], ["P", -1.37, 1.4, -1.33], ["P", 1.36, 1.4, 1.34], ["Ga", 0.0, -2.51, -2.72], ["Ga", -0.01, -2.5, 2.72], ["Al", -2.75, -2.51, 0.01], ["Al", 2.75, -2.51, 0.0], ["Ga", -0.01, 2.82, -2.7], ["Al", -2.77, 0.14, -2.75], ["Ga", 0.01, 2.82, 2.71], ["Al", 2.76, 0.13, 2.76], ["Al", 2.72, 2.83, -0.01], ["Al", -2.72, 2.83, 0.02], ["Al", 2.83, 0.17, -2.82], ["Al", -2.84, 0.18, 2.83]], "-1, not settled": [["P", 1.45, -1.21, -1.39], ["P", -1.44, -1.2, 1.41], ["P", -1.36, 1.44, -1.29], ["P", 1.35, 1.44, 1.32], ["Ga", 0.02, -2.58, -2.69], ["Ga", -0.02, -2.57, 2.71], ["Al", -2.75, -2.6, 0.04], ["Al", 2.75, -2.6, -0.02], ["Al", -2.73, 0.13, -2.69], ["Al", 2.72, 0.13, 2.72], ["Ga", -0.03, 2.81, -2.68], ["Ga", 0.02, 2.81, 2.7], ["Al", 2.78, 0.11, -2.75], ["Al", -2.78, 0.11, 2.77], ["Al", 2.72, 2.84, 0.01], ["Al", -2.73, 2.84, 0.01]], "-2": [["P", -1.38, -1.29, 1.39], ["P", 1.39, -1.29, -1.39], ["P", 1.38, 1.3, 1.4], ["P", -1.38, 1.3, -1.4], ["Al", 2.69, 2.68, 0.04], ["Al", -2.71, -2.67, 0.04], ["Al", -2.69, 2.68, -0.04], ["Al", 2.71, -2.67, -0.03], ["Ga", -0.03, 2.69, -2.71], ["Ga", 0.04, 2.69, 2.71], ["Ga", 0.06, -2.69, -2.72], ["Ga", -0.06, -2.68, 2.72], ["Al", -2.74, 0.03, -2.76], ["Al", 2.74, 0.03, 2.77], ["Al", 2.76, -0.03, -2.75], ["Al", -2.76, -0.03, 2.76]]}}}, "notes": {"on all the methods": ["Charges from +3 to −3 were calculated, in a supercell of 48 atoms whose images lie 9.5 Å apart. There, at one mean-value k-point, away from Γ, VASP relaxed 62 defect structures with PBEsol, and then, with r²SCAN, the best at each charge that the defect held. A relaxation stops, often at its first step in the second functional, once it is predicted to gain under 4 meV more in the first or 8 meV in the second (16 after its first step), and that gain is counted. One that runs out of steps may have up to 50 meV left. The size correction (after Kumagai and Oba) uses a static permittivity of 10.0. Of the structures in PBEsol, 36 began from random distortions, at charges of +3, +2, +1, 0, −1, −2 and −3. Where PBEsol left other forms near the best there, the lowest few were relaxed in r²SCAN too. That stage found no clearly lower state that is counted.", "Only the nearest neighbours are listed, so longer bonds may be left out.", "Every value leaves out spin–orbit coupling, which in r²SCAN narrows the host's gap by 0.02 eV (1%). It is strong in the 5d shell of Pt, so any level or spin that involves that shell is less sure.", "The host was relaxed with its symmetry kept. On a coarser k-mesh that both codes took, VASP's gap with the supercell's PAW files differs from our DFT code's in HSE06 by +0.003 eV (+0.1%), and in DD-RSH-CAM by +0.009 eV (+0.4%).", "DD-RSH-CAM's share of exact exchange comes from the electronic permittivity in r²SCAN, and wasn't made self-consistent. Fitted to the screening in the random-phase approximation on r²SCAN's bands, its inverse range is 1.24 Å⁻¹.", "The search can still miss a lower structure. In 91 settled defects of a random sample, twelve further random starting structures at each charge that they held lowered the least energy at some Fermi level by over 0.1 eV in 11, in r²SCAN's first supercell. The median of those falls was 0.4 eV (17% of the gap), and the largest 1.9 eV. Counting unstable charges too, 27 of 424 states fell by over 0.1 eV. This record's values include no such further random structures.", "To scale any error here, 0.1 eV is 4.3% of this crystal's gap in HSE06. The tests and other runs of ours that the methods' notes cite mostly used earlier builds of the programs."], "on r²SCAN": ["Aligned by the mean electrostatic potential, HSE06's valence-band top lies 0.29 eV below r²SCAN's, and its conduction-band bottom 0.08 eV above r²SCAN's, whose gap is 1.94 eV with the supercell's settings. Unless it is said below, a deep level stays put while those edges move, so its depth changes by that edge's shift.", "With r²SCAN, VASP also relaxed the states that are stable or nearly so in a larger supercell, of 96 atoms whose images lie 13.4 Å apart, and corrected them likewise. That changed their energies by −0.33 eV at +2, −0.17 eV at +1, −0.08 eV at 0, −0.09 eV at −1, −0.06 eV at −2 and −0.09 eV at −3. The results include those changes, while the structures and the relaxation that follows a capture are the first cell's. Any other charge takes the change of the nearest one that was repeated. Counting from the valence-band top, the first cell alone gave (+2/+1) at 0.02 eV; (+1/0) at 0.66 eV; (0/−1) at 1.29 eV; (−1/−2) at 2.01 eV. A still larger cell might move (+2/+1) by up to as much again, either way.", "At a charge of +1, it has 4 P at 2.33 Å, where Al had 4 P at 2.37 Å. At a charge of 0, with one unpaired electron and 50% of the atoms' spin on one Pt, it has 4 P at 2.33 to 2.37 Å, where Al had 4 P at 2.37 Å. At a charge of +2, with one unpaired electron and 44% of the atoms' spin on one Pt, it has 4 P at 2.33 Å, where Al had 4 P at 2.37 Å. At a charge of −1, with two unpaired electrons and 54% of the atoms' spin on one Pt, it has 4 P at 2.36 Å, where Al had 4 P at 2.37 Å. At a charge of −2, with one unpaired electron and 57% of the atoms' spin on one Pt, it has 4 P at 2.35 Å, where Al had 4 P at 2.37 Å.", "These energies put the crystal 3 meV per atom above its competing phases of other formulas, which is within the functional's error, so it is taken as level with them, which narrows the chemical potentials' range or fixes them.", "At a charge of −1 the defect can capture a hole from the valence-band top, which frees 1.28 eV. The atoms then move, by 1.8 amu^½ Å in mass-weighted distance, and give 0.20 eV to phonons, so the emission peaks at 1.08 eV. Of that relaxation, 0.05 eV is the correction for the cell's size, mostly for the ions' polarisation beyond it. The motion and its forces are only those within the cell. By the forces that set off that motion, the phonons' mean energy is 33 meV, and so the Huang–Rhys factor is 6.0. That makes the band 0.19 eV wide at half its height in the cold, and 0.25 eV at 300 K. The two states' parabolas cross 1.5 eV up, which is the classical barrier to capture without light. Any error in HSE06's gap passes into these energies. Stiff modes rule the phonons' mean energy, so the Huang–Rhys factor is a lower bound. This isn't the light of a transition within Pt's own d or f shells, which wasn't calculated. In our tests of an earlier version of this method in GaN, emission peaks were 0.15 to 0.9 eV too low, or 4 to 26% of its gap.", "Where Pt has a partly filled d or f shell, its levels are less sure, since r²SCAN misplaces such a shell. The spin isn't settled, since in the first supercell, with two unpaired electrons the charge of +1 lies only about 0.08 eV higher than with none; and with three unpaired electrons the charge of 0 lies only about 0.01 eV higher than with one; and with no unpaired electrons the charge of −1 lies only about 0.02 eV higher than with two. That near the valence-band top, and at so high a charge, (+2/+1) may not lie in the gap at all, given the error of the correction for the cell's size. That near the conduction-band bottom, and at so high a charge, (−1/−2) may not lie in the gap at all, given the error of the correction for the cell's size.", "At a charge of +3, where it isn't stable, the last carriers may be the band's own, which only so small a cell holds near the defect. The size correction reaches 1.5 eV in the first supercell, so the energy at a charge of +3 and −3 is less sure. The level (+2/+1) lies inside r²SCAN's own valence band, and would leave the gap if it moved with that edge to HSE06's.", "The chemical potentials rest on energies at 0 K in r²SCAN, by our DFT code, of the elements, the host and any competing phases, each relaxed within its symmetry and searched for lower magnetic states in small cells. Those phases were picked from lists of known and predicted crystals by earlier calculations and learned potentials' estimates, so one may have been missed. Unmeasured cells that seem to be only the host with a little of the guest weren't counted."], "on HSE06": ["Our DFT code then relaxed the perfect cell and ten of the defect's structures in HSE06, on the same lattice. The perfect cell's atoms hardly moved. The valence-band top and the gap of 2.31 eV are HSE06's by our DFT code for the crystal's own cell, whose atoms were relaxed likewise, but on a k-mesh and with its symmetry kept. That hardly changed the gap.", "At each structure's end our DFT code searched for a lower electronic state, with the net spin free. The atoms were held in that search, so it can miss a state that is lower only once they have moved. For the states that count it found none more than 0.03 eV lower.", "With r²SCAN, VASP also relaxed the states that are stable or nearly so in a larger supercell, of 96 atoms whose images lie 13.4 Å apart, and corrected them likewise. That changed their energies by −0.33 eV at +2, −0.17 eV at +1, −0.08 eV at 0, −0.09 eV at −1, −0.06 eV at −2 and −0.09 eV at −3. HSE06 wasn't run in that cell, and its energies at those charges are given the same changes. A still larger cell might move a level by up to as much again, either way. Any other charge takes the change of the nearest one that was repeated.", "As the Fermi level rises through the gap, the defect's charge goes from +2 to +1, then 0, then −1, then −2. (+2/+1) lies 0.01 eV above the valence-band top and 2.30 eV below the conduction-band bottom. (+1/0) lies 0.64 eV above the valence-band top and 1.67 eV below the conduction-band bottom. (0/−1) lies 1.22 eV above the valence-band top and 1.09 eV below the conduction-band bottom. (−1/−2) lies 1.98 eV above the valence-band top and 0.33 eV below the conduction-band bottom.", "Counting from the valence-band top, the study from r²SCAN's energies, in the same gap, has (+2/+1) at 0.19 eV; (+1/0) at 0.74 eV; (0/−1) at 1.28 eV; (−1/−2) at 2.04 eV.", "At a charge of +1, it has 4 P at 2.33 Å, where Al had 4 P at 2.37 Å. At a charge of +2, with one unpaired electron and 55% of the atoms' spin on one Pt and two P, it has 4 P at 2.32 Å, where Al had 4 P at 2.37 Å. At a charge of 0, with one unpaired electron and 50% of the atoms' spin on one Pt and one P, it has 4 P at 2.32 to 2.36 Å, where Al had 4 P at 2.37 Å. At a charge of −1, with two unpaired electrons and 39% of the atoms' spin on one Pt, it has 4 P at 2.35 Å, where Al had 4 P at 2.37 Å. At a charge of −2, with one unpaired electron and 41% of the atoms' spin on one Pt, it has 4 P at 2.35 Å, where Al had 4 P at 2.37 Å.", "The defect's own relaxation in HSE06 gained 0.01 eV at +3, 0.01 eV at +2, 0.01 eV at +1, 0.01 eV at 0, 0.00 eV at −1, 0.00 eV at −2 and 0.00 eV at −3.", "At a charge of −1 the defect can capture a hole from the valence-band top, which frees 1.22 eV. The atoms then move, by 2.1 amu^½ Å in mass-weighted distance, and give 0.22 eV to phonons, so the emission peaks at 1.00 eV. Of that relaxation, 0.05 eV is the correction for the cell's size, mostly for the ions' polarisation beyond it. The motion and its forces are only those within the cell. By the forces that set off that motion, the phonons' mean energy is 31 meV, and so the Huang–Rhys factor is 7.0. That makes the band 0.20 eV wide at half its height in the cold, and 0.27 eV at 300 K. The two states' parabolas cross 1.1 eV up, which is the classical barrier to capture without light. Any error in HSE06's gap passes into these energies. Stiff modes rule the phonons' mean energy, so the Huang–Rhys factor is a lower bound. This isn't the light of a transition within Pt's own d or f shells, which wasn't calculated. This hybrid's light, as it's calculated here, wasn't checked against measurement.", "Where Pt has a partly filled d or f shell, its levels are less sure, since its starting structures and spins come from semilocal functionals, and a hybrid too can misplace such a shell. That near the valence-band top, and at so high a charge, (+2/+1) may not lie in the gap at all, given the error of the correction for the cell's size."], "on DD-RSH-CAM": ["Our DFT code then relaxed the perfect cell and ten of the defect's structures in DD-RSH-CAM, on the same lattice. The perfect cell's atoms moved by up to 0.01 Å, which gained 0.01 eV, and the defect's structures were given the same moves beforehand. The valence-band top and the gap of 2.46 eV are DD-RSH-CAM's by our DFT code for the crystal's own cell, whose atoms were relaxed likewise, but on a k-mesh and with its symmetry kept. That widened the gap by 0.01 eV. DD-RSH-CAM's share of exact exchange falls from 100% at short range to 13% at long range, which is the inverse of the crystal's electronic permittivity, and is half way between at 0.4 Å.", "At each structure's end our DFT code searched for a lower electronic state, with the net spin free. The atoms were held in that search, so it can miss a state that is lower only once they have moved. For the states that count it found none more than 0.03 eV lower.", "With r²SCAN, VASP also relaxed the states that are stable or nearly so in a larger supercell, of 96 atoms whose images lie 13.4 Å apart, and corrected them likewise. That changed their energies by −0.33 eV at +2, −0.17 eV at +1, −0.08 eV at 0, −0.09 eV at −1, −0.06 eV at −2 and −0.09 eV at −3. DD-RSH-CAM wasn't run in that cell, and its energies at those charges are given the same changes. A still larger cell might move a level by up to as much again, either way. Any other charge takes the change of the nearest one that was repeated.", "As the Fermi level rises through the gap, the defect's charge goes from +2 to +1, then 0, then −1, then −2. (+2/+1) lies 0.10 eV above the valence-band top and 2.36 eV below the conduction-band bottom. (+1/0) lies 0.72 eV above the valence-band top and 1.74 eV below the conduction-band bottom. (0/−1) lies 1.30 eV above the valence-band top and 1.16 eV below the conduction-band bottom. (−1/−2) lies 2.09 eV above the valence-band top and 0.37 eV below the conduction-band bottom.", "Counting from the valence-band top, the study from r²SCAN's energies, in HSE06's gap of 2.3 eV, has (+2/+1) at 0.19 eV; (+1/0) at 0.74 eV; (0/−1) at 1.28 eV; (−1/−2) at 2.04 eV. That puts (+2/+1) 2.12 eV, (+1/0) 1.56 eV, (0/−1) 1.03 eV and (−1/−2) 0.26 eV below HSE06's conduction-band bottom.", "At a charge of +1, it has 4 P at 2.32 Å, where Al had 4 P at 2.37 Å. At a charge of +2, with one unpaired electron and 55% of the atoms' spin on one Pt and two P, it has 4 P at 2.32 Å, where Al had 4 P at 2.37 Å. At a charge of 0, with one unpaired electron and 37% of the atoms' spin on one Pt, it has 4 P at 2.32 to 2.36 Å, where Al had 4 P at 2.37 Å. At a charge of −1, with two unpaired electrons and 40% of the atoms' spin on one Pt, it has 4 P at 2.36 Å, where Al had 4 P at 2.37 Å. At a charge of −2, with one unpaired electron and 43% of the atoms' spin on one Pt, it has 4 P at 2.35 Å, where Al had 4 P at 2.37 Å.", "The defect's own relaxation in DD-RSH-CAM gained 0.01 eV at +3, 0.01 eV at +2, 0.01 eV at +1, 0.01 eV at 0, 0.01 eV at −1, 0.01 eV at −2 and 0.01 eV at −3.", "At a charge of −1 the defect can capture a hole from the valence-band top, which frees 1.30 eV. The atoms then move, by 2.2 amu^½ Å in mass-weighted distance, and give 0.23 eV to phonons, so the emission peaks at 1.07 eV. Of that relaxation, 0.05 eV is the correction for the cell's size, mostly for the ions' polarisation beyond it. The motion and its forces are only those within the cell. By the forces that set off that motion, the phonons' mean energy is 31 meV, and so the Huang–Rhys factor is 7.3. That makes the band 0.20 eV wide at half its height in the cold, and 0.27 eV at 300 K. The two states' parabolas cross 1.3 eV up, which is the classical barrier to capture without light. Any error in DD-RSH-CAM's gap passes into these energies. Stiff modes rule the phonons' mean energy, so the Huang–Rhys factor is a lower bound. This isn't the light of a transition within Pt's own d or f shells, which wasn't calculated. This hybrid's light, as it's calculated here, wasn't checked against measurement.", "Where Pt has a partly filled d or f shell, its levels are less sure, since its starting structures and spins come from semilocal functionals, and a hybrid too can misplace such a shell. That near the valence-band top, and at so high a charge, (+2/+1) may not lie in the gap at all, given the error of the correction for the cell's size."]}, "run_times": ["HSE06 single point, with a search for lower states, in our DFT code, 2 runs (48 atoms): 214 to 272 s each on 8 vCPUs (Intel Xeon).", "HSE06 relaxation, with a search for lower states, in our DFT code, 11 runs (48 atoms): 49 to 441 s each on 8 vCPUs (AMD EPYC, Intel Xeon).", "HSE06 band edges of the host in our DFT code, 2 runs (8 atoms): 7 to 10 s each on 16 vCPUs (AMD EPYC, Intel Xeon).", "HSE06 relaxation of the host's own cell in our DFT code (8 atoms): 13 s on 8 vCPUs (AMD EPYC).", "DD-RSH-CAM single point, with a search for lower states, in our DFT code, 2 runs (48 atoms): 113 to 516 s each on 8 vCPUs (AMD EPYC, Intel Xeon).", "DD-RSH-CAM relaxation, with a search for lower states, in our DFT code, 11 runs (48 atoms): 48 to 1,170 s each on 8 vCPUs (AMD EPYC, Intel Xeon).", "DD-RSH-CAM band edges of the host in our DFT code, 2 runs (8 atoms): 14 to 15 s each on 16 vCPUs (Intel Xeon).", "DD-RSH-CAM relaxation of the host's own cell in our DFT code (8 atoms): 17 s on 8 vCPUs (AMD EPYC).", "HSE06 single point of a reference in our DFT code, 2 runs (1 atoms): 9 s each on 8 vCPUs (AMD EPYC).", "r²SCAN single point, with a search for lower states, in our DFT code, 6 runs (48 atoms): 42 to 162 s each on 8 vCPUs (AMD EPYC, Intel Xeon).", "r²SCAN single point of a reference in our DFT code, 2 runs (1 atoms): 3 s each on 8 vCPUs (AMD EPYC).", "G₀W₀ of the host in our DFT code (8 atoms): 9 s on 16 vCPUs (AMD EPYC).", "G₀W₀ of a doped supercell in our DFT code (48 atoms): 44 s on 16 vCPUs (Intel Xeon)."]}